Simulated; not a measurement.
{"formula": "InUI6", "space_group": "R-3", "property": "magnetic ground state among collinear orders", "method": {"name": "r²SCAN+U (U = 1 eV on uranium)", "program": "dft", "known_error": "On oxides and halides of Ce and uranium we have tested it on only two measured magnets, which are too few to give its error."}, "notes": ["The moments are spins alone, and a site's is that within a sphere whose radius is about 0.4 of its atom's shortest bond.", "The values with spin–orbit coupling rest on a further run, with no atom moved and the spins started along c. All the others leave it out. A small change in an actinide's spin doesn't show that the coupling matters little.", "The moments on uranium are the spins alone, without the orbital moment, which opposes the spin and is usually as large or larger. The real moments on uranium, and their order, may be quite different, or they may vanish.", "In our tests on UO₂, CeO₂ and CeF₃, the gap in r²SCAN+U was about 1 to 3 eV too narrow (against the measured gaps in Chen and Kaltsoyannis, J. Phys. Chem. C 126, 11426, 2022; Lukens et al., Chemical Science, 2023; and Itoh et al., Journal of Luminescence, 2009).", "With spin–orbit coupling a gap in r²SCAN+U is usually too narrow, so it needn't be nearer the real one than the gap without."], "caution": "Some of these results are doubtful; see the notes after them.", "structure": {"cell": {"a": 7.508, "c": 20.749}, "sites": [["In", "3a", 0, 0, 0], ["U", "3b", 0, 0, 0.5], ["I", "18f", -0.0102, 0.3188, 0.0812]], "relaxed_in": "r²SCAN+U (U = 1 eV on uranium)", "starting_structure": "a calculated one from the Alexandria database"}, "values": {"magnetic_order": "antiferromagnetic", "kind_of_order_is_decided_in_this_method": false, "net_moment_μB_per_formula_unit": 0.0, "site_moments_μB": {"U": [2.81, -2.81]}, "with_spin_orbit": {"sizes_of_spin_moments_μB": {"U": 2.67}}, "without_it_on_the_same_k_points": {"sizes_of_spin_moments_μB": {"U": 2.81}}, "list_of_orders": [{"order": "spins opposed in 2/3 of the U–U pairs at 7.54 Å and 2/3 at 8.22 Å", "energy_meV_per_magnetic_atom": -132}, {"order": "the ground state's order (spins opposed in 2/3 of the U–U pairs at 7.54 Å and 1/3 at 8.22 Å)", "energy_meV_per_magnetic_atom": -131}, {"order": "spins opposed in 2/3 of the U–U pairs at 7.54 Å and half at 8.22 Å", "energy_meV_per_magnetic_atom": -104}, {"order": "parallel spins", "energy_meV_per_magnetic_atom": 0}]}, "ground_state": {"method": "r²SCAN+U", "program": "dft", "energy_above_hull_meV_per_atom": 77}, "notes_on_the_results": {"notes": ["By their coarse meshes of k-points, the list's energies can be several meV off.", "The magnetic order is undecided, since the lowest states are too close to rank with confidence. One of them has a net moment of 3.0 μB per formula unit, and the values are for another. Spins are opposed in 2/3 of the U–U pairs at 7.51 Å and in 1/3 at 8.16 Å. The spins form alternating (101) layers, 6.2 Å apart. With its spins parallel, the net moment is 3.00 μB per formula unit, which counts the spin outside the spheres too.", "This is the lowest state found from eight collinear starts. The list's distances and energies, per U, are from rougher runs with fewer k-points, on the structure relaxed from parallel spins. With the two compared states relaxed and with the full k-points, this state lies 0.6 meV per U below parallel spins. The order that is lowest in the list has no final run to set against this one, so the pattern of the opposed spins is in doubt. The list leaves out further states, from +13.8 up. In the list, the states at −132, −104 and 0 are metals.", "The starting structure's symmetry leaves electrons in a partly filled degenerate level, which this order's lower symmetry splits. Parallel spins weren't found with the same distortion, so the small difference between the two may hold more than a coupling of the spins.", "Spin–orbit coupling, which the search of orders leaves out, splits an f shell's levels by itself, so the real crystal may gain nothing by distorting.", "The list's differences are far larger than the final runs', so its states probably have other fillings of the orbitals, and those differences aren't couplings of the spins.", "The electrons with a U may settle in several states, and this is the lowest that a search found in this cell."]}}